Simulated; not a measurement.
{"formula": "AgCdAlTe3", "space_group": "Cm", "property": "point defect", "of": {"defect": "Cd vacancy"}, "method": {"name": "HSE06 supercell at one k-point, with the atoms held where r²SCAN+rVV10 left them after a search in PBEsol, and corrected for its size", "program": "VASP 6.6.1, with our DFT code for the band gap and the permittivities, and pydefect 0.10.1 for the correction"}, "notes": ["Charges from +4 to −2 were calculated, in a supercell of 48 atoms whose images lie 10.9 Å apart. There, at one mean-value k-point, away from Γ, VASP relaxed 30 defect structures with PBEsol, and then, with r²SCAN+rVV10, the best at each charge that the defect held. A relaxation stops, often at its first step in the second functional, once it is predicted to gain under 4 meV more in the first or 8 meV in the second, and that gain is counted. One that runs out of steps may have up to 50 meV left. The size correction (after Kumagai and Oba) uses a static permittivity of 9.8 to 10.3 by axis.", "The remaining notes are on the crystal's structure and ground state.", "r²SCAN+rVV10 puts Cu's and Ag's filled d levels too high, so such a compound's gap is typically 0.6 to 1.1 eV too narrow, and can close."], "caution": "Some of these results are doubtful; see the notes after them.", "structure": {"cell": {"a": 14.828, "b": 4.427, "c": 6.434, "beta": 115.74}, "sites": [["Ag", "2a", 0, 0, 0], ["Cd", "2a", 0.3283, 0, 0.3257], ["Al", "2a", 0.6595, 0, 0.6421], ["Te", "2a", 0.1602, 0, 0.8833], ["Te", "2a", 0.5014, 0, 0.2558], ["Te", "2a", 0.8242, 0, 0.5899]], "relaxed_in": "r²SCAN+rVV10", "starting_structure": "a calculated one, made by putting other elements into a structure from the Materials Project or the Crystallography Open Database and relaxing it with the learned potential PET-OMat"}, "values": {"host_band_gap_eV": 1.32, "stable_charges": [0, -1, -2], "further_charges_may_be_stable": true, "transition_levels": [{"charges": "0/-1", "above_valence_band_eV": null, "below_conduction_band_eV": null}, {"charges": "-1/-2", "above_valence_band_eV": 0.3, "below_conduction_band_eV": 1.03}]}, "ground_state": {"method": "r²SCAN+rVV10", "program": "our DFT code", "energy_above_hull_meV_per_atom": 20, "magnetic_order": "none"}, "notes_on_the_results": {"notes": ["VASP then ran HSE06 on three of the defect's structures and on the perfect cell, with the atoms held. Those are the states that were stable in r²SCAN or might become so, and the hybrid hasn't tested any other charge. The valence-band top is the perfect cell's highest level, moved by r²SCAN's step from its k-point to the true top, and the gap of 1.3 eV is HSE06's by our DFT code. These values leave out spin–orbit coupling, which narrows the ground state's gap by 0.07 eV.", "As the Fermi level rises through the gap, the defect's charge goes from 0 to −1, then −2. (0/−1) isn't settled: at a charge of 0, a further hole may well be held like the one before it, but this method can't show by how much. (−1/−2) lies 0.30 eV above the valence-band top and 1.03 eV below the conduction-band bottom. It isn't known whether the defect can turn positive.", "Counting from the valence-band top, the study from r²SCAN+rVV10's energies, in the same gap, has (0/−1) not settled; (−1/−2) at 0.43 eV.", "At a charge of −2, its 4 nearest Te (at first 2.79 to 2.86 Å away) move about 0.3 Å inwards. At a charge of −1, with one unpaired electron and 60% of the atoms' spin on five Te, its 4 nearest Te (at first 2.79 to 2.86 Å away) move about 0.3 Å inwards.", "At a charge of 0 at least one starting structure didn't settle, or rearranged the whole cell, and is left out. At a charge of 0 or above, the vacancy's holes can bond the anions around it in many ways. So further starting structures brought those anions together, or moved one towards the empty site. The most promising new structures, if any, were also relaxed in r²SCAN+rVV10, and count where it finds them clearly lower. A still lower one isn't ruled out.", "These further numbers aren't settled. By HSE06's own states, at 0, −1 and −2, (0/−1) lies 0.20 eV inside the valence band. The energy of a hole in a wide orbital depends on the cell. At its one k-point, the perfect crystal's highest filled level lies 0.41 eV below the valence-band top, and the hole gains up to 0.09 eV by exchange with itself."], "on_the_method": {"known_error": "This sort of defect wasn't checked systematically, but donors' levels deeper than 0.1 eV were 0.3 eV from measured ones on average, and anion vacancies' 0.5 eV."}}, "run_times": {"this_property": ["Our DFT code, r²SCAN single point, 2 runs (6 atoms): 5 s (48 k-points) and 29 s (192 k-points) on 4 vCPUs.", "Our DFT code, r²SCAN single point with band energies (6 atoms, 135 k-points, bands at 164 k-points): 17 s on 16 vCPUs (Intel Xeon).", "Our DFT code, r²SCAN single point with band energies (6 atoms, 135 k-points, bands at 21 k-points): 22 s on 4 vCPUs (Intel Xeon Platinum 8488C).", "Our DFT code, HSE06 single point with band energies (6 atoms, 72 k-points, bands at 2 k-points): 77 s on 16 vCPUs (AMD EPYC).", "Our DFT code, HSE06 single point (6 atoms, 72 k-points): 59 s on 16 vCPUs (AMD EPYC).", "Our DFT code, r²SCAN single point with band energies (6 atoms, 135 k-points, bands at 4 k-points): 14 s on 4 vCPUs (AMD EPYC).", "Our DFT code, r²SCAN DFPT Γ-point phonons, permittivity and Born charges with their ground state (6 atoms, 135 k-points, further k-points of its own for the field's response): 66 s on 16 vCPUs (AMD EPYC).", "pydefect, finite-size charge corrections, 36 runs: 1 to 4 s each on 4 vCPUs (AMD EPYC), summing to 93 s.", "Its runs, timed or not, include those on the perfect crystal, and the semilocal search for the defect's structures."]}}